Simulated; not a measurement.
{"material": "amorphous Y₀.₉Er₀.₁O₁.₅ on 4H-SiC", "family": "amorphous insulators on GaN and silicon carbide", "design": {"channel": "4H-SiC", "host": "Y", "guest": "Er", "share": 0.1, "nitrogen": 0}, "what": "one periodic stack of partly crystallised Y₀.₉Er₀.₁O₁.₅ and 4H-SiC(0001), with two interfaces", "formula": "Er4Y34C120H24O69Si120", "method": "Quenched from the melt with the learned potential PET-MAD, and partly relaxed in r²SCAN (our DFT code) with the channel's inner planes held. The barriers use this stack's line-up, HSE06 edges for the channel, and dielectric-dependent PBE0 edges for the vibrating glass. The channel is two mirrored halves, whose backs are capped with hydrogen and face each other across a gap.", "check_against_measurements": {"summary": "Barriers for holes were compared with 18 photoemission values from three groups, mostly of simple oxides on GaN. A change of insulator within one group's values was 0.63 eV off, against 1.03 eV for predicting no change, but among the metal oxides alone it was hardly better than predicting no change. Barriers for electrons failed the same check (1.6 eV off, no better than no change), and oxynitrides, the interface's own dipole and the other properties are unchecked.", "properties": {"barrier for holes": {"bar": "missed, with an error in a change of 0.63 eV, where 0.5 was allowed and predicting no change gives 1.03", "least_change_taken_as_resolved": "0.65 eV"}}, "failed": {"barrier for electrons": "an error in a change of 1.63 eV, against a bar of 0.50 and 1.60 for predicting no change"}}, "known_limit": "Against 12 measured cases on GaN and SiC, ten of this method's conduction edges were within about 0.8 eV, as often high as low. MgO's was about 3 eV too low, and that of an oxide of Al and Ti 1.5 eV too high. So a change in the barrier for electrons between insulators was no better than predicting none. Where our DFT code holds a lanthanide's 4f shell in the core, it uses pslibrary's PAW files with an added f projector. That projector was set by agreement with VASP, so a repeat in VASP isn't wholly independent.", "caveats": ["The learned potential treated Er as Y. DFT has Er with its 4f shell in the core, so the edges leave out any 4f levels.", "By our own rule, a cell is partly crystallised if its cations' strongest Bragg peak is over half a perfect crystal's. Glassy ones have 0.15 to 0.4 of it, and some lie between.", "The hybrid's gaps of these glasses can miss those of real films by about 2 eV either way. Silica's is 9.9 eV against a measured 8.9 (Afanas'ev and Stesmans, 2000), and MgO's barriers on GaN are 2.3 eV for holes and 0.1 for electrons, against a measured 1.2 and 2.8 (Supardan and colleagues, 2019)."], "quench_ps": 13.8, "partly_crystallised": true, "strongest_bragg_peak_of_the_cations": 0.694, "barriers_ev": {"electrons": -0.261, "holes": 2.731}, "r2scan_gap_at_one_k_point_ev": 2.359, "largest_force_left_ev_angstrom": 0.071, "structure_from_learned_potential": {"lattice_angstrom": [[9.228, 5.328, 0.0], [-9.228, 5.328, 0.0], [0.0, 0.0, 45.195]], "sites_fractional": [["Si", 0.0042, 0.5061, 0.6068], ["Si", 0.1674, 0.8407, 0.608], ["Si", 0.0004, 0.0055, 0.6055], ["Si", 0.1731, 0.3447, 0.6063], ["Si", 0.3365, 0.6743, 0.6063], ["Si", 0.3327, 0.1722, 0.6067], ["Si", 0.507, 0.5015, 0.6057], ["Si", 0.6661, 0.8316, 0.6068], ["Si", 0.5002, 0.0058, 0.6065], ["Si", 0.6727, 0.3352, 0.6075], ["Si", 0.8361, 0.6702, 0.6068], ["Si", 0.8307, 0.1624, 0.6063], ["C", 0.1691, 0.6731, 0.593], ["C", 0.3328, 0.0045, 0.5931], ["C", 0.1679, 0.1736, 0.5924], ["C", 0.3404, 0.5078, 0.5925], ["C", 0.5022, 0.8387, 0.5928], ["C", 0.5038, 0.3336, 0.5929], ["C", 0.67, 0.6684, 0.5922], ["C", 0.8319, 0.9988, 0.592], ["C", 0.6682, 0.1688, 0.5924], ["C", 0.8362, 0.5034, 0.593], ["C", 0.0016, 0.8376, 0.5929], ["C", 0.0002, 0.3353, 0.5935], ["Si", 0.167, 0.668, 0.551], ["Si", 0.3329, 0.0005, 0.551], ["Si", 0.1669, 0.168, 0.5507], ["Si", 0.3346, 0.5015, 0.5507], ["Si", 0.5003, 0.8343, 0.5509], ["Si", 0.5008, 0.333, 0.5509], ["Si", 0.6673, 0.667, 0.5506], ["Si", 0.8327, 0.9995, 0.5505], ["Si", 0.6668, 0.1671, 0.5507], ["Si", 0.8336, 0.5004, 0.551], ["Si", 0.0003, 0.8338, 0.5509], ["Si", 0.9997, 0.3334, 0.5511], ["C", 0.1667, 0.5, 0.5368], ["C", 0.3333, 0.8333, 0.5368], ["C", 0.1667, 1.0, 0.5368], ["C", 0.3333, 0.3333, 0.5368], ["C", 0.5, 0.6667, 0.5368], ["C", 0.5, 0.1667, 0.5368], ["C", 0.6667, 0.5, 0.5368], ["C", 0.8333, 0.8333, 0.5368], ["C", 0.6667, 1.0, 0.5368], ["C", 0.8333, 0.3333, 0.5368], ["C", 0.0, 0.6667, 0.5368], ["C", 0.0, 0.1667, 0.5368], ["Si", 0.1667, 0.5, 0.4949], ["Si", 0.3333, 0.8333, 0.4949], ["Si", 0.1667, 1.0, 0.4949], ["Si", 0.3333, 0.3333, 0.4949], ["Si", 0.5, 0.6667, 0.4949], ["Si", 0.5, 0.1667, 0.4949], ["Si", 0.6667, 0.5, 0.4949], ["Si", 0.8333, 0.8333, 0.4949], ["Si", 0.6667, 1.0, 0.4949], ["Si", 0.8333, 0.3333, 0.4949], ["Si", 0.0, 0.6667, 0.4949], ["Si", 0.0, 0.1667, 0.4949], ["C", 0.1667, 0.6667, 0.481], ["C", 0.3333, 0.0, 0.481], ["C", 0.1667, 0.1667, 0.481], ["C", 0.3333, 0.5, 0.481], ["C", 0.5, 0.8333, 0.481], ["C", 0.5, 0.3333, 0.481], ["C", 0.6667, 0.6667, 0.481], ["C", 0.8333, 0.0, 0.481], ["C", 0.6667, 0.1667, 0.481], ["C", 0.8333, 0.5, 0.481], ["C", 0.0, 0.8333, 0.481], ["C", 0.0, 0.3333, 0.481], ["Si", 0.1667, 0.6667, 0.4392], ["Si", 0.3333, 0.0, 0.4392], ["Si", 0.1667, 0.1667, 0.4392], ["Si", 0.3333, 0.5, 0.4392], ["Si", 0.5, 0.8333, 0.4392], ["Si", 0.5, 0.3333, 0.4392], ["Si", 0.6667, 0.6667, 0.4392], ["Si", 0.8333, 0.0, 0.4392], ["Si", 0.6667, 0.1667, 0.4392], ["Si", 0.8333, 0.5, 0.4392], ["Si", 0.0, 0.8333, 0.4392], ["Si", 0.0, 0.3333, 0.4392], ["C", 1.0, 0.5, 0.4254], ["C", 0.1667, 0.8333, 0.4254], ["C", 0.0, 0.0, 0.4254], ["C", 0.1667, 0.3333, 0.4254], ["C", 0.3333, 0.6667, 0.4254], ["C", 0.3333, 0.1667, 0.4254], ["C", 0.5, 0.5, 0.4254], ["C", 0.6667, 0.8333, 0.4254], ["C", 0.5, 1.0, 0.4254], ["C", 0.6667, 0.3333, 0.4254], ["C", 0.8333, 0.6667, 0.4254], ["C", 0.8333, 0.1667, 0.4254], ["Si", 1.0, 0.5, 0.3835], ["Si", 0.1667, 0.8333, 0.3835], ["Si", 0.0, 0.0, 0.3835], ["Si", 0.1667, 0.3333, 0.3835], ["Si", 0.3333, 0.6667, 0.3835], ["Si", 0.3333, 0.1667, 0.3835], ["Si", 0.5, 0.5, 0.3835], ["Si", 0.6667, 0.8333, 0.3835], ["Si", 0.5, 1.0, 0.3835], ["Si", 0.6667, 0.3333, 0.3835], ["Si", 0.8333, 0.6667, 0.3835], ["Si", 0.8333, 0.1667, 0.3835], ["C", 0.1667, 0.6667, 0.3696], ["C", 0.3333, 0.0, 0.3696], ["C", 0.1667, 0.1667, 0.3696], ["C", 0.3333, 0.5, 0.3696], ["C", 0.5, 0.8333, 0.3696], ["C", 0.5, 0.3333, 0.3696], ["C", 0.6667, 0.6667, 0.3696], ["C", 0.8333, 0.0, 0.3696], ["C", 0.6667, 0.1667, 0.3696], ["C", 0.8333, 0.5, 0.3696], ["C", 0.0, 0.8333, 0.3696], ["C", 0.0, 0.3333, 0.3696], ["H", 0.1667, 0.6667, 0.3459], ["H", 0.3333, 0.0, 0.3459], ["H", 0.1667, 0.1667, 0.3459], ["H", 0.3333, 0.5, 0.3459], ["H", 0.5, 0.8333, 0.3459], ["H", 0.5, 0.3333, 0.3459], ["H", 0.6667, 0.6667, 0.3459], ["H", 0.8333, 0.0, 0.3459], ["H", 0.6667, 0.1667, 0.3459], ["H", 0.8333, 0.5, 0.3459], ["H", 0.0, 0.8333, 0.3459], ["H", 0.0, 0.3333, 0.3459], ["Si", 0.0013, 0.5003, 0.9989], ["Si", 0.1663, 0.8331, 0.9987], ["Si", 0.998, 0.0, 0.999], ["Si", 0.1652, 0.3294, 0.9994], ["Si", 0.3347, 0.6688, 0.0001], ["Si", 0.3306, 0.1668, 0.0005], ["Si", 0.5002, 0.498, 0.9993], ["Si", 0.664, 0.8334, 0.0007], ["Si", 0.5019, 0.0015, 0.0002], ["Si", 0.6688, 0.3313, 0.9998], ["Si", 0.8312, 0.6669, 0.9993], ["Si", 0.8336, 0.1665, 0.0008], ["C", 0.1662, 0.6669, 0.0132], ["C", 0.3326, 0.9995, 0.0132], ["C", 0.1644, 0.1653, 0.0143], ["C", 0.3331, 0.4988, 0.0128], ["C", 0.4988, 0.8342, 0.0146], ["C", 0.5006, 0.3328, 0.0135], ["C", 0.6646, 0.6655, 0.0136], ["C", 0.8322, 0.9993, 0.0141], ["C", 0.6674, 0.166, 0.0145], ["C", 0.835, 0.5011, 0.0131], ["C", 0.9997, 0.833, 0.0129], ["C", 0.0009, 0.3343, 0.0135], ["Si", 0.1663, 0.6668, 0.0553], ["Si", 0.3329, 0.9996, 0.0554], ["Si", 0.166, 0.1663, 0.0557], ["Si", 0.3334, 0.4996, 0.0553], ["Si", 0.4998, 0.8336, 0.0559], ["Si", 0.5002, 0.3335, 0.0555], ["Si", 0.6662, 0.6662, 0.0555], ["Si", 0.8332, 0.9999, 0.0557], ["Si", 0.6667, 0.1665, 0.0559], ["Si", 0.834, 0.5004, 0.0553], ["Si", 0.0001, 0.8333, 0.0551], ["Si", 0.0003, 0.3337, 0.0555], ["C", 0.1667, 0.5, 0.0695], ["C", 0.3333, 0.8333, 0.0695], ["C", 0.1667, 1.0, 0.0695], ["C", 0.3333, 0.3333, 0.0695], ["C", 0.5, 0.6667, 0.0695], ["C", 0.5, 0.1667, 0.0695], ["C", 0.6667, 0.5, 0.0695], ["C", 0.8333, 0.8333, 0.0695], ["C", 0.6667, 1.0, 0.0695], ["C", 0.8333, 0.3333, 0.0695], ["C", 0.0, 0.6667, 0.0695], ["C", 0.0, 0.1667, 0.0695], ["Si", 0.1667, 0.5, 0.1114], ["Si", 0.3333, 0.8333, 0.1114], ["Si", 0.1667, 1.0, 0.1114], ["Si", 0.3333, 0.3333, 0.1114], ["Si", 0.5, 0.6667, 0.1114], ["Si", 0.5, 0.1667, 0.1114], ["Si", 0.6667, 0.5, 0.1114], ["Si", 0.8333, 0.8333, 0.1114], ["Si", 0.6667, 1.0, 0.1114], ["Si", 0.8333, 0.3333, 0.1114], ["Si", 0.0, 0.6667, 0.1114], ["Si", 0.0, 0.1667, 0.1114], ["C", 0.1667, 0.6667, 0.1254], ["C", 0.3333, 0.0, 0.1254], ["C", 0.1667, 0.1667, 0.1254], ["C", 0.3333, 0.5, 0.1254], ["C", 0.5, 0.8333, 0.1254], ["C", 0.5, 0.3333, 0.1254], ["C", 0.6667, 0.6667, 0.1254], ["C", 0.8333, 0.0, 0.1254], ["C", 0.6667, 0.1667, 0.1254], ["C", 0.8333, 0.5, 0.1254], ["C", 0.0, 0.8333, 0.1254], ["C", 0.0, 0.3333, 0.1254], ["Si", 0.1667, 0.6667, 0.1671], ["Si", 0.3333, 0.0, 0.1671], ["Si", 0.1667, 0.1667, 0.1671], ["Si", 0.3333, 0.5, 0.1671], ["Si", 0.5, 0.8333, 0.1671], ["Si", 0.5, 0.3333, 0.1671], ["Si", 0.6667, 0.6667, 0.1671], ["Si", 0.8333, 0.0, 0.1671], ["Si", 0.6667, 0.1667, 0.1671], ["Si", 0.8333, 0.5, 0.1671], ["Si", 0.0, 0.8333, 0.1671], ["Si", 0.0, 0.3333, 0.1671], ["C", 1.0, 0.5, 0.1809], ["C", 0.1667, 0.8333, 0.1809], ["C", 0.0, 0.0, 0.1809], ["C", 0.1667, 0.3333, 0.1809], ["C", 0.3333, 0.6667, 0.1809], ["C", 0.3333, 0.1667, 0.1809], ["C", 0.5, 0.5, 0.1809], ["C", 0.6667, 0.8333, 0.1809], ["C", 0.5, 1.0, 0.1809], ["C", 0.6667, 0.3333, 0.1809], ["C", 0.8333, 0.6667, 0.1809], ["C", 0.8333, 0.1667, 0.1809], ["Si", 1.0, 0.5, 0.2228], ["Si", 0.1667, 0.8333, 0.2228], ["Si", 0.0, 0.0, 0.2228], ["Si", 0.1667, 0.3333, 0.2228], ["Si", 0.3333, 0.6667, 0.2228], ["Si", 0.3333, 0.1667, 0.2228], ["Si", 0.5, 0.5, 0.2228], ["Si", 0.6667, 0.8333, 0.2228], ["Si", 0.5, 1.0, 0.2228], ["Si", 0.6667, 0.3333, 0.2228], ["Si", 0.8333, 0.6667, 0.2228], ["Si", 0.8333, 0.1667, 0.2228], ["C", 0.1667, 0.6667, 0.2368], ["C", 0.3333, 0.0, 0.2368], ["C", 0.1667, 0.1667, 0.2368], ["C", 0.3333, 0.5, 0.2368], ["C", 0.5, 0.8333, 0.2368], ["C", 0.5, 0.3333, 0.2368], ["C", 0.6667, 0.6667, 0.2368], ["C", 0.8333, 0.0, 0.2368], ["C", 0.6667, 0.1667, 0.2368], ["C", 0.8333, 0.5, 0.2368], ["C", 0.0, 0.8333, 0.2368], ["C", 0.0, 0.3333, 0.2368], ["H", 0.1667, 0.6667, 0.2605], ["H", 0.3333, 0.0, 0.2605], ["H", 0.1667, 0.1667, 0.2605], ["H", 0.3333, 0.5, 0.2605], ["H", 0.5, 0.8333, 0.2605], ["H", 0.5, 0.3333, 0.2605], ["H", 0.6667, 0.6667, 0.2605], ["H", 0.8333, 0.0, 0.2605], ["H", 0.6667, 0.1667, 0.2605], ["H", 0.8333, 0.5, 0.2605], ["H", 0.0, 0.8333, 0.2605], ["H", 0.0, 0.3333, 0.2605], ["O", 0.9896, 0.9971, 0.9634], ["O", 0.3792, 0.0901, 0.8531], ["Y", 0.4981, 0.3289, 0.8688], ["O", 0.6898, 0.3392, 0.6439], ["O", 0.5679, 0.5805, 0.7022], ["O", 0.8196, 0.6658, 0.963], ["Y", 0.4598, 0.563, 0.8084], ["O", 0.1502, 0.9694, 0.9074], ["Y", 0.6915, 0.4758, 0.9321], ["O", 0.546, 0.2922, 0.7025], ["O", 0.3038, 0.6311, 0.707], ["O", 0.8371, 0.169, 0.9022], ["O", 0.6283, 0.1904, 0.7942], ["Y", 0.8668, 0.0987, 0.7334], ["O", 0.0072, 0.5171, 0.7037], ["O", 0.3974, 0.9087, 0.6997], ["O", 0.4987, 0.0155, 0.6428], ["Y", 0.8759, 0.3232, 0.6727], ["O", 0.1511, 0.9844, 0.8038], ["O", 0.4379, 0.6784, 0.8563], ["O", 0.1714, 0.8316, 0.9616], ["O", 0.9001, 0.916, 0.7577], ["O", 0.6778, 0.3295, 0.9643], ["Y", 0.6938, 0.7439, 0.736], ["Y", 0.391, 0.8758, 0.8602], ["O", 0.1536, 0.5721, 0.7674], ["O", 0.9995, 0.242, 0.697], ["O", 0.8741, 0.1262, 0.8168], ["O", 0.4829, 0.2445, 0.9135], ["O", 0.3917, 0.8937, 0.803], ["Y", 0.9413, 0.591, 0.7425], ["O", 0.852, 0.6768, 0.7098], ["Y", 0.9497, 0.5834, 0.8663], ["Y", 0.5012, 0.6648, 0.9316], ["Y", 0.6406, 0.2219, 0.742], ["O", 0.5102, 0.0087, 0.9638], ["O", 0.269, 0.5021, 0.9179], ["Y", 0.1791, 0.6909, 0.6735], ["O", 0.9998, 0.0135, 0.6416], ["Er", 0.3546, 0.0286, 0.9336], ["Y", 0.6789, 0.4986, 0.6746], ["O", 0.7015, 0.4459, 0.7557], ["O", 0.7234, 0.3814, 0.86], ["O", 0.9408, 0.4311, 0.825], ["Y", 0.3967, 0.1181, 0.8037], ["O", 0.8994, 0.6352, 0.9086], ["Y", 0.1455, 0.1937, 0.6718], ["Y", 0.1503, 0.0323, 0.8633], ["Y", 0.0337, 0.3316, 0.7945], ["O", 0.8368, 0.6712, 0.6434], ["Y", 0.1378, 0.4234, 0.7278], ["O", 0.0137, 0.5145, 0.6431], ["O", 0.9155, 0.8787, 0.8549], ["O", 0.715, 0.841, 0.9101], ["Er", 0.4564, 0.3893, 0.7353], ["O", 0.2902, 0.3612, 0.7035], ["O", 0.1925, 0.3701, 0.6423], ["O", 0.3404, 0.677, 0.964], ["O", 0.323, 0.178, 0.6429], ["Y", 0.1486, 0.7371, 0.8003], ["O", 0.7131, 0.1516, 0.7028], ["O", 0.1598, 0.316, 0.9631], ["O", 0.515, 0.3891, 0.8183], ["O", 0.7832, 0.9113, 0.7005], ["O", 0.3352, 0.6803, 0.643], ["Y", 0.7384, 0.4279, 0.8053], ["O", 0.8371, 0.1692, 0.9643], ["Y", 0.146, 0.0243, 0.7488], ["O", 0.6143, 0.9333, 0.7518], ["O", 0.0414, 0.4685, 0.8891], ["Y", 0.0011, 0.3258, 0.9329], ["Y", 0.6422, 0.9858, 0.8003], ["O", 0.158, 0.8163, 0.7513], ["Y", 0.3939, 0.5474, 0.672], ["O", 0.8804, 0.3051, 0.7538], ["Er", 0.6857, 0.8244, 0.8628], ["Y", 0.9321, 0.844, 0.9289], ["Y", 0.8137, 0.226, 0.8572], ["Y", 0.3239, 0.3198, 0.9299], ["O", 0.1583, 0.7573, 0.8497], ["O", 0.391, 0.854, 0.9093], ["O", 0.0131, 0.5003, 0.9618], ["Y", 0.3945, 0.0872, 0.6774], ["O", 0.5374, 0.5128, 0.9016], ["O", 0.3869, 0.1682, 0.7561], ["O", 0.8153, 0.144, 0.6424], ["O", 0.5012, 0.4944, 0.9618], ["O", 0.6682, 0.7857, 0.8122], ["Er", 0.2387, 0.4707, 0.8688], ["Y", 0.9069, 0.8691, 0.8055], ["O", 0.6581, 0.8201, 0.6427], ["O", 0.2494, 0.2678, 0.8787], ["Y", 0.9304, 0.8502, 0.6761], ["O", 0.9096, 0.6634, 0.7971], ["O", 0.4885, 0.5819, 0.7613], ["Y", 0.6309, 0.9613, 0.6732], ["O", 0.652, 0.8334, 0.9648], ["O", 0.6295, 0.9956, 0.8527], ["O", 0.1498, 0.0166, 0.6988], ["O", 0.5213, 0.4973, 0.6419], ["Y", 0.1836, 0.6686, 0.932], ["O", 0.1648, 0.8479, 0.6447], ["Y", 0.3619, 0.7971, 0.7416], ["O", 0.2347, 0.4286, 0.8209], ["O", 0.3232, 0.1687, 0.9645], ["O", 0.0985, 0.2257, 0.7559], ["Y", 0.6811, 0.0113, 0.9341]]}, "structure_after_r2scan": {"lattice_angstrom": [[9.228, 5.328, 0.0], [-9.228, 5.328, 0.0], [0.0, 0.0, 45.195]], "sites_fractional": [["Si", 0.0031, 0.5036, 0.6066], ["Si", 0.1686, 0.8397, 0.6079], ["Si", 0.0002, 0.0036, 0.6052], ["Si", 0.1711, 0.3421, 0.6063], ["Si", 0.3369, 0.673, 0.6068], ["Si", 0.332, 0.1715, 0.6066], ["Si", 0.5059, 0.5006, 0.6058], ["Si", 0.6693, 0.832, 0.607], ["Si", 0.4996, 0.0057, 0.6063], ["Si", 0.6721, 0.334, 0.6071], ["Si", 0.8351, 0.6673, 0.6068], ["Si", 0.8295, 0.1605, 0.6061], ["C", 0.1693, 0.6714, 0.5933], ["C", 0.3327, 0.0041, 0.5929], ["C", 0.1673, 0.1722, 0.5924], ["C", 0.339, 0.506, 0.5929], ["C", 0.5032, 0.838, 0.5935], ["C", 0.5032, 0.3333, 0.5929], ["C", 0.6695, 0.6674, 0.5923], ["C", 0.8327, 0.9984, 0.5917], ["C", 0.6676, 0.1679, 0.5922], ["C", 0.836, 0.502, 0.5928], ["C", 0.0013, 0.8354, 0.5932], ["C", 0.9993, 0.3336, 0.5935], ["Si", 0.1671, 0.6678, 0.5511], ["Si", 0.3329, 0.0005, 0.5509], ["Si", 0.1667, 0.1678, 0.5507], ["Si", 0.3345, 0.5012, 0.5508], ["Si", 0.5007, 0.8341, 0.5511], ["Si", 0.5007, 0.3329, 0.5509], ["Si", 0.6673, 0.6669, 0.5507], ["Si", 0.8328, 0.9994, 0.5504], ["Si", 0.6666, 0.1669, 0.5507], ["Si", 0.8336, 0.5002, 0.5509], ["Si", 0.0002, 0.8333, 0.551], ["Si", 0.9995, 0.3329, 0.5511], ["C", 0.1667, 0.5, 0.5368], ["C", 0.3333, 0.8333, 0.5368], ["C", 0.1667, 1.0, 0.5368], ["C", 0.3333, 0.3333, 0.5368], ["C", 0.5, 0.6667, 0.5368], ["C", 0.5, 0.1667, 0.5368], ["C", 0.6667, 0.5, 0.5368], ["C", 0.8333, 0.8333, 0.5368], ["C", 0.6667, 1.0, 0.5368], ["C", 0.8333, 0.3333, 0.5368], ["C", 0.0, 0.6667, 0.5368], ["C", 0.0, 0.1667, 0.5368], ["Si", 0.1667, 0.5, 0.4949], ["Si", 0.3333, 0.8333, 0.4949], ["Si", 0.1667, 1.0, 0.4949], ["Si", 0.3333, 0.3333, 0.4949], ["Si", 0.5, 0.6667, 0.4949], ["Si", 0.5, 0.1667, 0.4949], ["Si", 0.6667, 0.5, 0.4949], ["Si", 0.8333, 0.8333, 0.4949], ["Si", 0.6667, 1.0, 0.4949], ["Si", 0.8333, 0.3333, 0.4949], ["Si", 0.0, 0.6667, 0.4949], ["Si", 0.0, 0.1667, 0.4949], ["C", 0.1667, 0.6667, 0.481], ["C", 0.3333, 0.0, 0.481], ["C", 0.1667, 0.1667, 0.481], ["C", 0.3333, 0.5, 0.481], ["C", 0.5, 0.8333, 0.481], ["C", 0.5, 0.3333, 0.481], ["C", 0.6667, 0.6667, 0.481], ["C", 0.8333, 0.0, 0.481], ["C", 0.6667, 0.1667, 0.481], ["C", 0.8333, 0.5, 0.481], ["C", 0.0, 0.8333, 0.481], ["C", 0.0, 0.3333, 0.481], ["Si", 0.1667, 0.6667, 0.4392], ["Si", 0.3333, 0.0, 0.4392], ["Si", 0.1667, 0.1667, 0.4392], ["Si", 0.3333, 0.5, 0.4392], ["Si", 0.5, 0.8333, 0.4392], ["Si", 0.5, 0.3333, 0.4392], ["Si", 0.6667, 0.6667, 0.4392], ["Si", 0.8333, 0.0, 0.4392], ["Si", 0.6667, 0.1667, 0.4392], ["Si", 0.8333, 0.5, 0.4392], ["Si", 0.0, 0.8333, 0.4392], ["Si", 0.0, 0.3333, 0.4392], ["C", 1.0, 0.5, 0.4254], ["C", 0.1667, 0.8333, 0.4254], ["C", 0.0, 0.0, 0.4254], ["C", 0.1667, 0.3333, 0.4254], ["C", 0.3333, 0.6667, 0.4254], ["C", 0.3333, 0.1667, 0.4254], ["C", 0.5, 0.5, 0.4254], ["C", 0.6667, 0.8333, 0.4254], ["C", 0.5, 1.0, 0.4254], ["C", 0.6667, 0.3333, 0.4254], ["C", 0.8333, 0.6667, 0.4254], ["C", 0.8333, 0.1667, 0.4254], ["Si", 1.0, 0.5, 0.3835], ["Si", 0.1667, 0.8333, 0.3835], ["Si", 0.0, 0.0, 0.3835], ["Si", 0.1667, 0.3333, 0.3835], ["Si", 0.3333, 0.6667, 0.3835], ["Si", 0.3333, 0.1667, 0.3835], ["Si", 0.5, 0.5, 0.3835], ["Si", 0.6667, 0.8333, 0.3835], ["Si", 0.5, 1.0, 0.3835], ["Si", 0.6667, 0.3333, 0.3835], ["Si", 0.8333, 0.6667, 0.3835], ["Si", 0.8333, 0.1667, 0.3835], ["C", 0.1667, 0.6667, 0.3696], ["C", 0.3333, 0.0, 0.3696], ["C", 0.1667, 0.1667, 0.3696], ["C", 0.3333, 0.5, 0.3696], ["C", 0.5, 0.8333, 0.3696], ["C", 0.5, 0.3333, 0.3696], ["C", 0.6667, 0.6667, 0.3696], ["C", 0.8333, 0.0, 0.3696], ["C", 0.6667, 0.1667, 0.3696], ["C", 0.8333, 0.5, 0.3696], ["C", 0.0, 0.8333, 0.3696], ["C", 0.0, 0.3333, 0.3696], ["H", 0.1667, 0.6667, 0.3459], ["H", 0.3333, 0.0, 0.3459], ["H", 0.1667, 0.1667, 0.3459], ["H", 0.3333, 0.5, 0.3459], ["H", 0.5, 0.8333, 0.3459], ["H", 0.5, 0.3333, 0.3459], ["H", 0.6667, 0.6667, 0.3459], ["H", 0.8333, 0.0, 0.3459], ["H", 0.6667, 0.1667, 0.3459], ["H", 0.8333, 0.5, 0.3459], ["H", 0.0, 0.8333, 0.3459], ["H", 0.0, 0.3333, 0.3459], ["Si", 0.999, 0.4966, 0.9991], ["Si", 0.1646, 0.8308, 0.9992], ["Si", 0.996, 0.9968, 0.9988], ["Si", 0.1633, 0.3266, 0.9995], ["Si", 0.3327, 0.6661, 0.0002], ["Si", 0.329, 0.1639, 0.0006], ["Si", 0.4979, 0.4955, 0.9995], ["Si", 0.6617, 0.83, 0.0007], ["Si", 0.4997, 0.9992, 0.0003], ["Si", 0.6668, 0.3288, 1.0], ["Si", 0.829, 0.6635, 0.9995], ["Si", 0.8316, 0.1635, 0.0008], ["C", 0.1645, 0.6642, 0.0132], ["C", 0.3313, 0.9975, 0.0134], ["C", 0.1627, 0.1625, 0.014], ["C", 0.3312, 0.4966, 0.0128], ["C", 0.4973, 0.832, 0.0145], ["C", 0.4989, 0.3305, 0.0135], ["C", 0.6631, 0.6631, 0.0136], ["C", 0.8306, 0.9966, 0.0138], ["C", 0.6659, 0.1639, 0.0144], ["C", 0.8333, 0.4986, 0.0131], ["C", 0.9977, 0.8304, 0.0128], ["C", 0.9991, 0.3312, 0.0134], ["Si", 0.166, 0.6662, 0.0554], ["Si", 0.3328, 0.9993, 0.0555], ["Si", 0.1655, 0.1657, 0.0556], ["Si", 0.333, 0.4992, 0.0553], ["Si", 0.4995, 0.8333, 0.0559], ["Si", 0.4999, 0.333, 0.0555], ["Si", 0.6658, 0.6658, 0.0555], ["Si", 0.8329, 0.9993, 0.0556], ["Si", 0.6665, 0.166, 0.0558], ["Si", 0.8338, 0.5, 0.0553], ["Si", 0.9996, 0.8328, 0.0551], ["Si", 0.9999, 0.3331, 0.0555], ["C", 0.1667, 0.5, 0.0695], ["C", 0.3333, 0.8333, 0.0695], ["C", 0.1667, 1.0, 0.0695], ["C", 0.3333, 0.3333, 0.0695], ["C", 0.5, 0.6667, 0.0695], ["C", 0.5, 0.1667, 0.0695], ["C", 0.6667, 0.5, 0.0695], ["C", 0.8333, 0.8333, 0.0695], ["C", 0.6667, 1.0, 0.0695], ["C", 0.8333, 0.3333, 0.0695], ["C", 0.0, 0.6667, 0.0695], ["C", 0.0, 0.1667, 0.0695], ["Si", 0.1667, 0.5, 0.1114], ["Si", 0.3333, 0.8333, 0.1114], ["Si", 0.1667, 1.0, 0.1114], ["Si", 0.3333, 0.3333, 0.1114], ["Si", 0.5, 0.6667, 0.1114], ["Si", 0.5, 0.1667, 0.1114], ["Si", 0.6667, 0.5, 0.1114], ["Si", 0.8333, 0.8333, 0.1114], ["Si", 0.6667, 1.0, 0.1114], ["Si", 0.8333, 0.3333, 0.1114], ["Si", 0.0, 0.6667, 0.1114], ["Si", 0.0, 0.1667, 0.1114], ["C", 0.1667, 0.6667, 0.1254], ["C", 0.3333, 0.0, 0.1254], ["C", 0.1667, 0.1667, 0.1254], ["C", 0.3333, 0.5, 0.1254], ["C", 0.5, 0.8333, 0.1254], ["C", 0.5, 0.3333, 0.1254], ["C", 0.6667, 0.6667, 0.1254], ["C", 0.8333, 0.0, 0.1254], ["C", 0.6667, 0.1667, 0.1254], ["C", 0.8333, 0.5, 0.1254], ["C", 0.0, 0.8333, 0.1254], ["C", 0.0, 0.3333, 0.1254], ["Si", 0.1667, 0.6667, 0.1671], ["Si", 0.3333, 0.0, 0.1671], ["Si", 0.1667, 0.1667, 0.1671], ["Si", 0.3333, 0.5, 0.1671], ["Si", 0.5, 0.8333, 0.1671], ["Si", 0.5, 0.3333, 0.1671], ["Si", 0.6667, 0.6667, 0.1671], ["Si", 0.8333, 0.0, 0.1671], ["Si", 0.6667, 0.1667, 0.1671], ["Si", 0.8333, 0.5, 0.1671], ["Si", 0.0, 0.8333, 0.1671], ["Si", 0.0, 0.3333, 0.1671], ["C", 1.0, 0.5, 0.1809], ["C", 0.1667, 0.8333, 0.1809], ["C", 0.0, 0.0, 0.1809], ["C", 0.1667, 0.3333, 0.1809], ["C", 0.3333, 0.6667, 0.1809], ["C", 0.3333, 0.1667, 0.1809], ["C", 0.5, 0.5, 0.1809], ["C", 0.6667, 0.8333, 0.1809], ["C", 0.5, 1.0, 0.1809], ["C", 0.6667, 0.3333, 0.1809], ["C", 0.8333, 0.6667, 0.1809], ["C", 0.8333, 0.1667, 0.1809], ["Si", 1.0, 0.5, 0.2228], ["Si", 0.1667, 0.8333, 0.2228], ["Si", 0.0, 0.0, 0.2228], ["Si", 0.1667, 0.3333, 0.2228], ["Si", 0.3333, 0.6667, 0.2228], ["Si", 0.3333, 0.1667, 0.2228], ["Si", 0.5, 0.5, 0.2228], ["Si", 0.6667, 0.8333, 0.2228], ["Si", 0.5, 1.0, 0.2228], ["Si", 0.6667, 0.3333, 0.2228], ["Si", 0.8333, 0.6667, 0.2228], ["Si", 0.8333, 0.1667, 0.2228], ["C", 0.1667, 0.6667, 0.2368], ["C", 0.3333, 0.0, 0.2368], ["C", 0.1667, 0.1667, 0.2368], ["C", 0.3333, 0.5, 0.2368], ["C", 0.5, 0.8333, 0.2368], ["C", 0.5, 0.3333, 0.2368], ["C", 0.6667, 0.6667, 0.2368], ["C", 0.8333, 0.0, 0.2368], ["C", 0.6667, 0.1667, 0.2368], ["C", 0.8333, 0.5, 0.2368], ["C", 0.0, 0.8333, 0.2368], ["C", 0.0, 0.3333, 0.2368], ["H", 0.1667, 0.6667, 0.2605], ["H", 0.3333, 0.0, 0.2605], ["H", 0.1667, 0.1667, 0.2605], ["H", 0.3333, 0.5, 0.2605], ["H", 0.5, 0.8333, 0.2605], ["H", 0.5, 0.3333, 0.2605], ["H", 0.6667, 0.6667, 0.2605], ["H", 0.8333, 0.0, 0.2605], ["H", 0.6667, 0.1667, 0.2605], ["H", 0.8333, 0.5, 0.2605], ["H", 0.0, 0.8333, 0.2605], ["H", 0.0, 0.3333, 0.2605], ["O", 0.9869, 0.99, 0.9628], ["O", 0.3685, 0.0792, 0.8529], ["Y", 0.4889, 0.3139, 0.8693], ["O", 0.6888, 0.3365, 0.6436], ["O", 0.5562, 0.5665, 0.7026], ["O", 0.8159, 0.6592, 0.963], ["Y", 0.4481, 0.5543, 0.8085], ["O", 0.1443, 0.9548, 0.9077], ["Y", 0.6881, 0.4695, 0.9323], ["O", 0.5291, 0.2782, 0.702], ["O", 0.2904, 0.6198, 0.7068], ["O", 0.828, 0.1552, 0.9029], ["O", 0.6119, 0.1811, 0.7941], ["Y", 0.8522, 0.0905, 0.7338], ["O", 0.9938, 0.5081, 0.7036], ["O", 0.3865, 0.8984, 0.6997], ["O", 0.495, 0.0153, 0.6426], ["Y", 0.8679, 0.3152, 0.672], ["O", 0.1366, 0.9699, 0.8042], ["O", 0.429, 0.6685, 0.8574], ["O", 0.1694, 0.8298, 0.9622], ["O", 0.8857, 0.9101, 0.7582], ["O", 0.6743, 0.3265, 0.9643], ["Y", 0.6831, 0.7288, 0.7365], ["Y", 0.3796, 0.8654, 0.8603], ["O", 0.1446, 0.564, 0.7674], ["O", 0.9883, 0.2307, 0.6972], ["O", 0.8628, 0.1255, 0.8175], ["O", 0.4779, 0.2318, 0.9138], ["O", 0.3783, 0.8831, 0.8042], ["Y", 0.9277, 0.5834, 0.742], ["O", 0.8403, 0.6736, 0.71], ["Y", 0.9435, 0.567, 0.8659], ["Y", 0.4912, 0.6563, 0.9314], ["Y", 0.6234, 0.2064, 0.7412], ["O", 0.5047, 0.0047, 0.9638], ["O", 0.253, 0.4962, 0.9174], ["Y", 0.1694, 0.6828, 0.673], ["O", 0.9977, 0.0088, 0.6413], ["Er", 0.3489, 0.021, 0.9343], ["Y", 0.6685, 0.4866, 0.6742], ["O", 0.6847, 0.4344, 0.7545], ["O", 0.716, 0.3706, 0.8599], ["O", 0.934, 0.4404, 0.8219], ["Y", 0.381, 0.1055, 0.8036], ["O", 0.9071, 0.6207, 0.9098], ["Y", 0.1367, 0.185, 0.6718], ["Y", 0.1388, 0.0148, 0.8637], ["Y", 0.0241, 0.3278, 0.7944], ["O", 0.8321, 0.6628, 0.6435], ["Y", 0.1259, 0.4129, 0.7278], ["O", 0.0109, 0.5082, 0.643], ["O", 0.9013, 0.8709, 0.8551], ["O", 0.7034, 0.8261, 0.9096], ["Er", 0.447, 0.3784, 0.7349], ["O", 0.2795, 0.3502, 0.7043], ["O", 0.1863, 0.3639, 0.6427], ["O", 0.3361, 0.6726, 0.964], ["O", 0.3196, 0.1774, 0.6429], ["Y", 0.1315, 0.7241, 0.8004], ["O", 0.7033, 0.1438, 0.7022], ["O", 0.1577, 0.3126, 0.963], ["O", 0.5059, 0.3843, 0.8194], ["O", 0.7572, 0.8978, 0.7022], ["O", 0.3379, 0.68, 0.6438], ["Y", 0.725, 0.4181, 0.8042], ["O", 0.8338, 0.1636, 0.9642], ["Y", 0.1308, 0.0133, 0.7479], ["O", 0.5976, 0.9355, 0.7529], ["O", 0.0215, 0.4274, 0.8828], ["Y", 0.9965, 0.3181, 0.9327], ["Y", 0.6293, 0.9804, 0.801], ["O", 0.147, 0.8075, 0.7514], ["Y", 0.3819, 0.5348, 0.6723], ["O", 0.8658, 0.2954, 0.7541], ["Er", 0.6732, 0.8193, 0.8627], ["Y", 0.9258, 0.8335, 0.9293], ["Y", 0.8115, 0.2197, 0.8583], ["Y", 0.3207, 0.3124, 0.9306], ["O", 0.1453, 0.7518, 0.8501], ["O", 0.3825, 0.8476, 0.9097], ["O", 0.0097, 0.4935, 0.9619], ["Y", 0.374, 0.0691, 0.6763], ["O", 0.5233, 0.4972, 0.9023], ["O", 0.3712, 0.1586, 0.7562], ["O", 0.8113, 0.1385, 0.6422], ["O", 0.4966, 0.4896, 0.9619], ["O", 0.6551, 0.7783, 0.8127], ["Er", 0.2343, 0.4553, 0.8692], ["Y", 0.8937, 0.8599, 0.8055], ["O", 0.6738, 0.8252, 0.6433], ["O", 0.2414, 0.255, 0.8796], ["Y", 0.8958, 0.8424, 0.6746], ["O", 0.8934, 0.657, 0.7944], ["O", 0.4754, 0.5684, 0.7614], ["Y", 0.6175, 0.9534, 0.6727], ["O", 0.6476, 0.8256, 0.9646], ["O", 0.6193, 0.987, 0.8533], ["O", 0.1283, 0.0037, 0.6986], ["O", 0.5176, 0.4967, 0.6421], ["Y", 0.1767, 0.6674, 0.9333], ["O", 0.1727, 0.8491, 0.6446], ["Y", 0.3485, 0.7862, 0.7416], ["O", 0.2232, 0.4213, 0.8214], ["O", 0.321, 0.1623, 0.9645], ["O", 0.0845, 0.2169, 0.7566], ["Y", 0.6745, 0.0024, 0.9348]]}, "definitions": "The barrier for holes is the channel's valence edge less the insulator's, and that for electrons is the insulator's conduction edge less the channel's. By our own rule, the glass's valence edge passes over one filled level for every 20 anions, which in oxides usually puts it 0.2 to 0.7 eV under the highest, and with nitrogen can put it further. Its conduction edge passes over up to as many empty levels that are spread over fewer than ten atoms.", "run_times": ["r²SCAN and HSE06 on the channel's crystal in our DFT code (8 atoms): 8 s on 16 vCPUs (Intel Xeon).", "melt, quench and vibrations of the glass with PET-MAD, 6 runs (100 atoms): 1,072 to 1,211 s each on 4 vCPUs (Intel Xeon).", "r²SCAN relaxation of the glass in our DFT code, 6 runs (100 atoms): 222 to 445 s each on 16 vCPUs (AMD EPYC, Intel Xeon).", "levels of the glass in our DFT code, once with HSE06 and twice with dielectric-dependent PBE0, 6 runs (100 atoms): 214 to 324 s each on 16 vCPUs (AMD EPYC).", "melt and quench of the insulator on the channel with PET-MAD, 10 runs (275 atoms): 852 to 2,474 s each on 16 vCPUs (AMD EPYC, Intel Xeon).", "r²SCAN relaxation of the stack in our DFT code, 10 runs (371 atoms): 258 to 572 s each on 16 vCPUs (AMD EPYC, Intel Xeon)."]}